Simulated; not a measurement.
{"fragment": "OH", "formula": "HO", "covered_by": "O*, 12 in the cell, or 7.6 a nm²", "face": "PtSi(011)", "about": "Part of a network of reactions for the thermal atomic layer deposition of PtSi on itself. The slab was cut from the crystal at rev-vdW-DF2's lattice (a = 5.657, b = 3.626, c = 5.967 Å), and is 8.2 Å thick, with its lowest 50% of atoms held and Si outermost. In rev-vdW-DF2 it had the lowest surface energy of 37 endings of 9 low-index faces that aren't polar, each in its smallest cell, at chemical potentials midway between those of the film's equilibria with its two neighbouring solids. In rev-vdW-DF2's tests of this slab with Cl, CO and an adatom, a finer k-mesh than the energies' moved an energy of adsorption by up to 0.02 eV (1.4%), and more held layers by 0.11 eV (9.7%), where the percentages are of those energies' mean size.", "method": "Plane-wave PAW DFT in our DFT code. rev-vdW-DF2 made the structures and vibrations, from starts that learned potentials proposed, and r²SCAN+rVV10, optB88-vdW and RPBE are single points on those structures. optB88-vdW is close kin to rev-vdW-DF2, so their agreement shows little. RPBE has no dispersion, so it binds large fragments too weakly, to the slab and to each other. A star marks what is adsorbed. Energies are electronic, with no zero-point energy unless they say so. PET-MAD ran with D3 dispersion. The slab is Pt48Si48, with its lowest 48 atoms held, in a cell of 1.58 nm² by 22.5 Å, with a dipole correction. Its k-mesh is 2×2 shifted for structures and 2×2 shifted for energies, which are extrapolated from a Gaussian smearing of 0.2 eV. Each energy had a search for lower electronic states. rev-vdW-DF2's also tested for a magnet, and the other methods have spin only where it found one. In a bond or a structure the slab's atoms are marked (s) and the layer's (l), and z is from the slab's highest atom under the layer alone. Atoms count as bonded within 1.22 times the sum of their covalent radii plus 0.1 Å, and hollows of different stacking aren't told apart. Wavenumbers are with the slab held still, so by the reduced mass the stretch of a bond to one of its atoms is too low, by up to about half where that atom is much the lighter. The layer is held still too, so the stretch of a heavy atom's bond to one of its light atoms can be several times too low. The layer's copies are spectators, and whatever the equation names is added to them. Every structure has that same count, which stay whole on the slab but are arranged anew, and its energy is taken against the layer alone, as its own search arranged it, which needn't be the lowest way. What is added can squeeze the spectators into the rest of a small cell, which can cost more than on a wide face at this coverage. Only a metal atom that is added, bare or in a complex, may bond to spectators, and not if one of its ligands is their like. Any other bond to one counts as another species, and so as another step. Whether such a layer would form, or last at a process's temperature, isn't tested here.", "the_layer_alone_in_rev-vdW-DF2": {"copies_by_their_bonds": {"O to 2 Si": 7, "O to 1 Pt and 1 Si": 3, "O to 1 Si": 2}, "it_rebuilds_the_face": "It moves atoms of the slab by up to about 1.6 Å."}, "known_errors": ["Against 9 binding energies of H, O and small molecules on Ru, Rh and Ir, derived from measurements, the mean absolute error was 0.33 eV (29% of the mean size) in rev-vdW-DF2, 0.49 (43%) in r²SCAN+rVV10, 0.33 (29%) in optB88-vdW and 0.29 (25%) in RPBE. In rev-vdW-DF2, all of them were too strong. RPBE's error is mostly that of NH₃ and two alkanes, which it binds too weakly or not at all. In rev-vdW-DF2, 7 differences between them of over 0.2 eV (0.61 on average) were 25% off, and 100% had the right sign. So rev-vdW-DF2 missed our pass mark (0.2 eV and 25%, with differences under 50% off and 85% right in sign). Trends between faces are barely tested. No measured case had a halogen, a precursor or a large ligand, or was on Mo or a compound.", "That check is of clean faces. Among spectators only two values were checked, water's binding among O on Ru and CO's barrier to burning among O on Rh (with 0.44 of a layer, against the measured 0.5), and the mean absolute error was 0.18 eV (20% of the mean size) in rev-vdW-DF2, 0.33 (37%) in r²SCAN+rVV10, 0.18 (21%) in optB88-vdW and 0.27 (30%) in RPBE. These are too few for a pass.", "A lower arrangement may exist. A fragment that is no step's reactant has seldom had such a start.", "Of 161 random states and tops on covered faces, a search twice as long from another seed found one lower by over 0.1 eV for 29 (18%), by 1.12 eV at most, and only a higher one for 25. It found one for 1 of the 2 that had none.", "In 14 random cases with no spin in the narrower cells, VASP's r²SCAN+rVV10 gave the saddles' heights over their two ends within 0.008 eV of this program's on average (1.0% of their mean size), and 0.04 eV at worst."], "search": "The learned potential PET-MAD relaxed 120 starts, and then 96 changes to the lowest. Some were set aside, as one of the slab's atoms left its site (33 starts); it bonded to a spectator (8 starts); two spectators came within bonding distance (1 start). Another learned potential relaxed the lowest again. DFT relaxed 4 of the proposed structures.", "reaction": "H2O(g) → OH* + 0.5 H2(g)", "its_energy_eV": {"covered": {"rev-vdW-DF2": -1.12, "r²SCAN+rVV10": -1.16, "optB88-vdW": -1.25, "RPBE": -0.69, "range": "0.56 eV, 53% of their mean size (0.13 eV without RPBE)", "signs": "agree"}, "clean": {"rev-vdW-DF2": -1.47, "r²SCAN+rVV10": -1.7, "optB88-vdW": -1.52, "RPBE": -1.21}}, "rise_from_the_clean_face_eV": {"rev-vdW-DF2": 0.35, "r²SCAN+rVV10": 0.53, "optB88-vdW": 0.27, "RPBE": 0.52, "range": "0.26 eV, 62% of their mean size (0.26 eV without RPBE)", "signs": "agree"}, "in_rev-vdW-DF2": {"bonded": "O to 1 Si", "bonded_on_the_clean_face": "O to 1 Si", "bonds_to_the_slab_Å": {"O1–Si(s)": [1.62]}, "own_bonds_Å": {"O1–H2": 0.99}, "bader_charge_e": -0.78, "bader_charges_e": {"O1": -1.4, "H2": 0.62}, "work_function_eV": {"the_layer_alone": 6.35, "with_it": 6.42}, "to_the_nearest_spectators_Å": ["H2–O(l) 2.17", "O1–O(l) 2.65", "O1–O(l) 2.70"], "structure_Å": "O1 0.00 0.00 1.29; H2 -0.36 -0.91 1.22; Si(s) 1.18 0.37 0.24; O(l) -0.95 -2.89 0.54; O(l) 2.14 -0.98 0.07; O(l) 2.18 1.53 0.89"}, "notes_on_the_results": {"doubts": ["OH*, with the layer, moves an atom of the slab by about 1.67 Å, so it doesn't simply lie on the face as that was cut."]}, "run_times": ["a search for a fragment's layers with the learned potential PET-MAD (116 atoms): 3,905 s on 16 vCPUs (AMD EPYC).", "anneals by molecular dynamics, and relaxations with a learned potential, and not DFT (108 atoms): 130 s on one shared H100.", "relaxations with a learned potential, and not DFT, 2 runs (108 to 110 atoms): 1 s each on one shared H100.", "rev-vdW-DF2 relaxation of a slab in our DFT code, 8 runs (108 to 110 atoms): 153 to 365 s each on 16 vCPUs (AMD EPYC, Intel Xeon).", "rev-vdW-DF2 single point on a slab in our DFT code, with a search for lower electronic states, 5 runs (108 to 110 atoms): 33 to 446 s each on 16 vCPUs (AMD EPYC, Intel Xeon).", "a search for a fragment's poses with the learned potential PET-MAD (98 atoms): 187 s on 16 vCPUs (AMD EPYC).", "a search for a fragment's poses among spectators with the learned potential PET-MAD (110 atoms): 1,587 s on 16 vCPUs (AMD EPYC).", "r²SCAN+rVV10 single point on a slab in our DFT code, with a search for lower electronic states, 3 runs (108 to 110 atoms): 151 to 335 s each on 16 vCPUs (AMD EPYC, Intel Xeon).", "optB88-vdW single point on a slab in our DFT code, with a search for lower electronic states, 3 runs (108 to 110 atoms): 45 to 97 s each on 16 vCPUs (AMD EPYC, Intel Xeon).", "RPBE single point on a slab in our DFT code, with a search for lower electronic states, 3 runs (108 to 110 atoms): 33 to 168 s each on 16 vCPUs (AMD EPYC, Intel Xeon).", "rev-vdW-DF2 force constants of an adsorbate by finite differences in our DFT code (110 atoms): 835 s on 16 vCPUs (Intel Xeon)."]}